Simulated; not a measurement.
{"formula": "NbCrGe", "space_group": "P-62m", "property": "phonon-limited electrical resistivity", "method": {"name": "An attempt at harmonic phonons and their coupling to the electrons by linear response in r²SCAN, without spin–orbit coupling, and then at the Boltzmann equation, whose result our own script scales to the converged plasma energy", "program": "dft", "known_error": "In our tests it gave 0.35 to 1.6 times the measured resistivities of 37 compounds, and typically 0.85 times."}, "notes": ["The remaining notes are on the crystal's structure and ground state.", "r²SCAN puts the magnetic metals Cr, Fe and Co too low in energy beside many of their compounds, so one that has been made can seem unstable, most of all where that element is among its competing phases.", "r²SCAN can give a metal moments that are too large, or that the real one lacks, and can choose the wrong order.", "r²SCAN's large moments on Cr made several metals' volumes over 5% too large in our tests."], "caution": "Some of these results are doubtful; see the notes after them.", "values": {"resistivity_300K_microohm_cm": null}, "structure": {"cell": {"a": 6.617, "c": 3.686}, "sites": [["Nb", "3f", 0.4159, 0, 0], ["Cr", "3g", 0.7512, 0, 0.5], ["Ge", "1a", 0, 0, 0], ["Ge", "2d", "1/3", "2/3", 0.5]], "relaxed_in": "r²SCAN", "starting_structure": "a calculated one from the Materials Project"}, "ground_state": {"method": "r²SCAN", "program": "dft", "energy_above_hull_meV_per_atom": 13, "magnetic_order": "ferromagnetic"}, "notes_on_the_results": {"notes": ["No value is given. The ground state has moments, which a run in PBEsol didn't keep, and this calculation is of the crystal without them.", "The run's numbers follow all the same. They may be far off.", "The DFT code relaxed the crystal again in r²SCAN, where its volume is 6.1% smaller and its cell's proportions change by 12%. Linear response gave its harmonic phonons and their coupling to the electrons, on a mesh that stands for a supercell 13 Å wide. The electrons' smearing of 0.4 eV, with which the phonons were calculated, can hide a weak charge-density wave. For the sums over the Fermi surface, the phonons and their coupling were interpolated onto a much denser mesh.", "By the Boltzmann equation, phonons give a perfect crystal 97.9 μΩ cm at 300 K, as the inverse of its mean conductivity. It is 131 in the plane of a and b, and 64.9 along c.", "Carriers, in r²SCAN: a plasma energy of 1.96 eV, 0.49 states per eV per atom at the Fermi level, and a root mean square speed of 0.21 × 10⁶ m/s. The plasma energy is a root mean square over directions. It is 1.67 in the plane of a and b, and 2.44 along c. The density of states is averaged over much less than 0.1 eV, and a mean over that range differs from it.", "Scattering: λ = 0.29, and λ_tr = 0.31 with each collision counted by how much it turns the current. Half of λ_tr comes from phonons under 18.3 meV. The lifetime, by Drude's formula, is 13.0 fs.", "In μΩ cm, the resistivity is 1207 λ_tr over the square of the plasma energy in eV, times 0.94 for how fully 300 K excites the phonons, and times 1.06 for the rest: the current favours the states that scatter least, and the bands change within kT of the Fermi level. With only the temperature and the phonons' excitation changed, as in Ziman's formula, it rises by 0.372% per K at 300 K, and falls to 13.9 μΩ cm at 77 K, where that formula errs high. Half of the resistivity at 77 K comes from phonons under 13.5 meV.", "The mean free path, weighted by the current, is 3.28 nm. A square wire 8 nm wide along c, the best of three directions at right angles, would have 73.2 μΩ cm, if its walls scatter every electron diffusely. Wires in other directions may differ: in our two tests on cubic metals, they gave up to 7% more in NiAl, and about twice as much in ReO₃.", "By Drude's formula, the resistivity is scaled from the plasma energy on the Fermi surface's mesh to the converged one. The mean free path isn't scaled, and its change with the mesh isn't given. With an eighth of the points on the mesh for the Fermi surface, the resistivity comes out 3% lower, and changes by up to 5% along single directions, and the wire's differs by under 1%. The density of states on the mesh for the Fermi surface is 5% below the converged one, so λ is probably about as much too low. The figure that is given for the states at the Fermi level is the converged one, and not the mesh's. The phonons' own mesh wasn't refined.", "The remaining notes are on the crystal's structure and ground state.", "Learned potentials relaxed some other structures of this formula and put them higher, and DFT didn't calculate them, so one may still be lower."]}, "run_times": {"this_property": ["r²SCAN single point, 2 runs (9 atoms): 5 s (96 k-points) and 20 s (960 k-points) on 4 vCPUs (AMD EPYC).", "r²SCAN relaxation, 2 runs (9 atoms): 12 s (396 k-points, 2 steps) and 25 s (360 k-points, 8 steps) on 4 vCPUs (AMD EPYC).", "r²SCAN DFPT electron–phonon coupling with its ground state, Boltzmann resistivity and Eliashberg equations (9 atoms, 128 k-points, 16-point q-mesh, 3,456-point fine k- and q-mesh): 12 min on 60 vCPUs (Intel Xeon).", "Together these used 12 vCPU-hours."]}}